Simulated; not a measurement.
{"formula": "Zn28In", "space_group": "I-43m", "property": "relaxed structure and formation energy", "method": {"name": "r²SCAN", "program": "dft", "known_error": "On alloys and other crystals with few anions or none in our tests, it missed measured formation enthalpies by 0.05 eV per atom and volumes by 1.5% on average. Its competing phases and elements may have used any of our builds. Put on one zero, their energies agreed within 0.13 meV per atom in nine of ten, but about one magnetic run in fifty ended in another state."}, "notes": ["A learned potential took the relaxation's first steps, and DFT finished it. No distortion of lower symmetry was looked for, except any that an order of spins or orbitals brings, so the crystal may be unstable against one.", "The hull is built from a list of measured and predicted phases of these elements, in the same method. Most of those were relaxed by a learned potential and then loosely by DFT, which in a few left the potential's cell as it was.", "The states at the Fermi level are averaged over about 0.1 eV.", "A label such as Zn1 counts that element's sites, in the structure's order.", "The formation energy is relative to hcp Zn and tetragonal In.", "Our list of phases has no other structure of this formula, so none was compared."], "values": {"formation_energy_eV_per_atom": 0.068, "energy_above_hull_meV_per_atom": 68, "cohesive_energy_eV_per_atom": 1.44, "band_gap_eV": 0.0, "states_at_fermi_level_per_eV_per_atom": 0.26, "unenhanced_sommerfeld_coefficient_mJ_per_K2_per_mol_of_atoms": 0.62, "density_g_per_cm3": 7.48, "volume_Å3_per_atom": 14.89, "magnetic_order": "none", "dimensions_of_bonding": 3, "is_polar": false, "nearest_neighbours_Å": {"Zn–Zn": 2.56, "Zn–In": 3.01}, "neighbours": {"Zn1": "12 Zn (3 at 2.61, 6 at 2.96 and 3 at 2.99 Å) and 1 In at 3.01 Å", "Zn2": "11 Zn at 2.56 to 2.99 Å and 1 In at 3.04 Å [distorted icosahedron]", "Zn3": "12 Zn at 2.56 to 2.94 Å", "In": "16 Zn (4 at 3.01 and 12 at 3.04 Å)"}, "lowest_mixture_of_other_formulas": [{"formula": "Zn", "share_of_atoms": 0.948}, {"formula": "ZnIn2", "space_group": "Fm-3m", "share_of_atoms": 0.052, "formation_energy_eV_per_atom": -0.011, "structure_is_from": "Alexandria"}], "energy_above_that_mixture_meV_per_atom": 68}, "structure": {"cell": {"a": 9.523}, "sites": [["Zn", "8c", 0.1823, 0.1823, 0.1823], ["Zn", "24g", 0.097, 0.097, 0.7114], ["Zn", "24g", 0.1337, 0.1337, 0.4475], ["In", "2a", 0, 0, 0]], "relaxed_in": "r²SCAN", "before_relaxation": {"source": "a calculated one from the Open Quantum Materials Database", "space_group": "I-43m", "cell": {"a": 9.619}, "sites": [["Zn", "8c", 0.1844, 0.1844, 0.1844], ["Zn", "24g", 0.0959, 0.0959, 0.7122], ["Zn", "24g", 0.1347, 0.1347, 0.4493], ["In", "2a", 0, 0, 0]]}}, "notes_on_the_results": {"notes": ["No lower state came from starting with parallel spins."]}, "run_times": {"relaxation_and_ground_state": ["The learned potential PET-MAD, first guess at the structure, which DFT may not use (29 atoms): 12 s on 4 vCPUs (AMD EPYC).", "r²SCAN single point, 2 runs (29 atoms): 32 s (5×5×5 k-mesh, light settings) and 48 s (3×3×3 k-mesh, spin-polarised) on 4 vCPUs (Intel Xeon).", "r²SCAN single point, 3 runs (29 atoms): from 19 s (5×5×5 k-mesh, spin-polarised, light settings) to 27 s (6×6×6 k-mesh) on 16 vCPUs (Intel Xeon), summing to 68 s.", "r²SCAN relaxation (29 atoms, 5×5×5 k-mesh, 4 steps): 22 s on 16 vCPUs (Intel Xeon).", "r²SCAN single point with band energies (29 atoms, 5×5×5 k-mesh, bands at 29 k-points): 19 s on 16 vCPUs (Intel Xeon).", "Together these used 35 vCPU-minutes."]}}